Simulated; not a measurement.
{"formula": "LaYO3", "space_group": "Pnma", "property": "elastic stiffness", "method": {"name": "r²SCAN, from the stresses under strains of about 1% with the atoms relaxed, at 0 K", "program": "dft", "known_error": "In our tests of r²SCAN on semiconductors and insulators without moments, the bulk modulus was typically 6% from the measured one (167 crystals), and the shear modulus 4%, mostly too high (57)."}, "notes": ["The constants are the independent ones, in Voigt's notation, with x along a and y in the plane of a and b.", "The first three moduli are a polycrystal's, as Hill's means of Reuss's and Voigt's bounds, and they give the sound speeds and the Debye temperature. The hydrostatic bulk modulus is a single crystal's, in the limit of zero pressure. The minimum conductivity is Cahill's estimate of what vibrations alone would carry in the same solid fully disordered, at high temperature, and isn't the crystal's.", "An elastically stable crystal can still have unstable vibrations.", "The remaining notes are on the crystal's structure and ground state.", "The gap in r²SCAN is typically 20 to 30% too narrow, by our tests."], "structure": {"cell": {"a": 6.089, "b": 8.526, "c": 5.885}, "sites": [["La", "4c", 0.0489, 0.25, 0.4844], ["Y", "4a", 0, 0, 0], ["O", "4c", 0.4405, 0.25, 0.6296], ["O", "8d", 0.1938, 0.569, 0.692]], "relaxed_in": "r²SCAN", "starting_structure": "a calculated one from the Materials Project"}, "values": {"bulk_modulus_GPa": 144, "shear_modulus_GPa": 65.1, "young_modulus_GPa": 170, "poisson_ratio": 0.3, "elastically_stable": true, "elastic_constants_GPa": {"C11": 258, "C12": 101, "C13": 108, "C22": 188, "C23": 103, "C33": 242, "C44": 65.8, "C55": 63.4, "C66": 73.3}, "density_g_per_cm3": 6.0, "hydrostatic_bulk_modulus_GPa": 143, "bulk_modulus_bounds_GPa": [143, 146], "shear_modulus_bounds_GPa": [64.5, 65.6], "universal_anisotropy_index": 0.11, "bulk_over_shear_modulus": 2.22, "young_moduli_along_x_y_z_GPa": [189, 130, 173], "linear_compressibilities_along_x_y_z_per_TPa": [1.77, 3.3, 1.94], "longitudinal_sound_speed_km_per_s": 6.21, "transverse_sound_speed_km_per_s": 3.29, "mean_sound_speed_km_per_s": 3.68, "debye_temperature_K": 442, "minimum_lattice_thermal_conductivity_W_per_m_K": 1.2}, "ground_state": {"method": "r²SCAN", "program": "dft", "energy_above_hull_meV_per_atom": 16, "magnetic_order": "none"}, "run_times": {"this_property": ["r²SCAN relaxation in a fixed cell for the elastic constants, 7 runs (20 atoms, 72 k-points): from 19 s (3 steps) to 79 s (8 steps) on 16 vCPUs, summing to 5.9 min."]}}